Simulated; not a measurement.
{"formula": "Ag2In2Se3S", "space_group": "C2", "property": "point defect", "of": {"defect": "Sn on In's site"}, "method": {"name": "HSE06 supercell at one k-point, with the atoms held where r²SCAN+rVV10 left them after a search in PBEsol, and corrected for its size", "program": "VASP 6.6.1, with our DFT code for the band gap and the permittivities, and pydefect 0.10.1 for the correction", "known_error": "Twenty donors' levels were 0.13 eV from measured ones on average, but the eight deeper than 0.1 eV were 0.3 off and the worst 1.2."}, "notes": ["Charges from +1 to −1 were calculated, in a supercell of 48 atoms whose images lie 11.3 Å apart. There, at one mean-value k-point, away from Γ, VASP relaxed nine defect structures with PBEsol, and then, with r²SCAN+rVV10, the best at each charge that the defect held. A relaxation stops, often at its first step in the second functional, once it is predicted to gain under 4 meV more in the first or 8 meV in the second, and that gain is counted. One that runs out of steps may have up to 50 meV left. The size correction (after Kumagai and Oba) uses a static permittivity of 10.5 to 11.5 by axis.", "Only the nearest neighbours are listed, so longer bonds may be left out.", "A shallow level's depth isn't the hybrid's own, since the model takes its mass and permittivity from the study in r²SCAN.", "The remaining notes are on the crystal's structure and ground state.", "r²SCAN+rVV10 puts Cu's and Ag's filled d levels too high, so such a compound's gap is typically 0.6 to 1.1 eV too narrow, and can close."], "values": {"host_band_gap_eV": 1.17, "stable_charges": [1, 0], "transition_levels": [{"charges": "+1/0", "above_valence_band_eV": 1.15, "below_conduction_band_eV": 0.01, "kind": "shallow donor"}]}, "structure": {"cell": {"a": 13.032, "b": 6.131, "c": 5.966, "beta": 117.44}, "sites": [["Ag", "4c", 0.1118, 0, 0.8065], ["In", "4c", 0.1266, 0.5084, 0.3721], ["Se", "2a", 0, 0.7637, 0], ["Se", "4c", 0.2403, 0.2386, 0.2365], ["S", "2b", 0, 0.292, 0.5]], "relaxed_in": "r²SCAN+rVV10", "starting_structure": "a calculated one, made by putting other elements into a structure from the Materials Project or the Crystallography Open Database and relaxing it with the learned potential PET-OMat"}, "ground_state": {"method": "r²SCAN+rVV10", "program": "our DFT code", "energy_above_hull_meV_per_atom": 2, "magnetic_order": "none"}, "notes_on_the_results": {"notes": ["VASP then ran HSE06 on three of the defect's structures and on the perfect cell, with the atoms held. Those are the states that were stable in r²SCAN or might become so, and the hybrid hasn't tested any other charge. The valence-band top is the perfect cell's highest level, moved by r²SCAN's step from its k-point to the true top, and the gap of 1.2 eV is HSE06's by our DFT code.", "As the Fermi level rises through the gap, the defect's charge goes from +1 to 0. (+1/0) is shallow: no deeper state of its electron was found, and a hydrogen-like model with a calculated band mass of 0.12 free-electron masses binds it by roughly 0.013 eV. No negative state was found to be stable in the gap (though the crossing (+1/−1) lies only 0.31 eV inside the conduction band).", "Counting from the valence-band top, the study from r²SCAN+rVV10's energies, in the same gap, has (+1/0) shallow, about 0.013 eV from the conduction-band bottom by a hydrogen-like model.", "At a charge of +1, it has 1 S at 2.45 Å and 3 Se at 2.57 Å, where In had 1 S at 2.50 Å and 3 Se at 2.59 Å."]}, "run_times": {"this_property": ["Our DFT code, r²SCAN single point, 2 runs (8 atoms): 6 s (50 k-points) and 24 s (200 k-points) on 4 vCPUs (AMD EPYC).", "Our DFT code, r²SCAN single point with band energies (8 atoms, 135 k-points, bands at 179 k-points): 15 s on 16 vCPUs (AMD EPYC).", "Our DFT code, r²SCAN single point with band energies, 2 runs (8 atoms): 18 s (135 k-points, bands at 5 k-points) and 23 s (5×5×5 k-mesh, bands at 4 k-points) on 4 vCPUs (AMD EPYC).", "Our DFT code, HSE06 single point (8 atoms, 75 k-points): 78 s on 16 vCPUs (AMD EPYC).", "Our DFT code, r²SCAN DFPT Γ-point phonons, permittivity and Born charges with their ground state (8 atoms, 200 k-points, further k-points of its own for the field's response): 2.3 min on 16 vCPUs (AMD EPYC).", "pydefect, finite-size charge corrections, 10 runs: 2 to 3 s each on 4 vCPUs (AMD EPYC), summing to 25 s.", "Its runs, timed or not, include those on the perfect crystal, and the semilocal search for the defect's structures."]}}